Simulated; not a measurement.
{"formula": "Y2GeS", "space_group": "I4_1/amd", "property": "orbital make-up of the electronic states", "method": {"name": "r²SCAN, with Löwdin's projections of the states", "program": "our DFT code", "known_error": "In our tests on 61 crystals, our DFT code and VASP agreed within 0.05 eV on a centre and 1 point on a share nine times in ten, but another choice of orbitals often changes a share by 10 to 60% of itself, and typically moves a centre by 0.1 eV, or by 0.3 for an early metal's d and 0.7 for a metal's p."}, "notes": ["Our DFT code projects the states on free atoms' orbitals, made orthogonal by Löwdin's method, and our own script averages over energy, so counts and shares are approximate.", "A shell's centre is the mean energy of the middle 80% of its filled states, over all its element's atoms, and its marks are the means around their 10% and 90% points. Its count includes its share of the bonds, so a formally empty shell has one too.", "Energies are from the Fermi level, and states are counted down to −17 eV. A shell may have gaps between its marks, so its centre is a mean and needn't be a level. Weight in a distant band can pull a mark far out, and the centre too.", "Densities of states are of both spins, and are converged to about 5%, except beside narrow peaks and in dips. Those at the Fermi level are averaged over about 0.1 eV, so beside a steep edge they take in its tail.", "The rest of the states lies in shells that aren't named, such as most elements' outer s, or in no orbital, as between the atoms. Most metals' empty p shells aren't projected on, so their neighbours' counts and shares take in part of that weight.", "The d shell of Y is wide enough to take in part of the neighbours' states, so its weight in the filled states and at the Fermi level can be too high."], "values": {"filled_shells": {"Y 4d": {"electrons_per_atom": 2.0, "centre_eV": null, "lower_mark_eV": null, "upper_mark_eV": -0.6}, "Ge 4s": {"electrons_per_atom": 1.4, "centre_eV": -7.9, "lower_mark_eV": -8.4, "upper_mark_eV": -6.7}, "Ge 4p": {"electrons_per_atom": 3.2, "centre_eV": -1.42, "lower_mark_eV": -2.8, "upper_mark_eV": -0.6}, "S 3p": {"electrons_per_atom": 4.7, "centre_eV": -4.33, "lower_mark_eV": -5.0, "upper_mark_eV": -3.3}}, "states_at_the_fermi_level_per_eV_per_atom": 0.14, "mean_states_per_eV_per_atom_in_ranges_from_the_fermi_level": {"−1.5 to 0 eV": 0.58, "−0.3 to 0 eV": 0.15, "0 to 0.3 eV": 0.12, "0 to 1.5 eV": 0.22}, "shares_at_the_fermi_level_percent": {"Y 4d": 55, "Ge 4p": 35, "S 3p": 6, "the rest": 4}, "states_at_the_fermi_level_per_eV_per_atom_of_its_element": {"Y 4d": 0.15, "Ge 4s": 0.001, "Ge 4p": 0.19, "S 3p": 0.031}}, "structure": {"origin_choice": 2, "cell": {"a": 5.723, "c": 11.478}, "sites": [["Y", "8e", 0, 0.25, 0.125], ["Ge", "4a", 0, 0.75, 0.125], ["S", "4b", 0, 0.25, 0.375]], "relaxed_in": "r²SCAN", "starting_structure": "a calculated one from the Alexandria database"}, "ground_state": {"method": "r²SCAN", "program": "our DFT code", "energy_above_hull_meV_per_atom": 0, "magnetic_order": "none"}, "notes_on_the_results": {"notes": ["Part of Y 4d lies far down, among the s bands, which pull its lower mark down to −8.4 eV, and can pull its centre too, which comes out at −2.74 eV, so neither is given as a value.", "Within 1.5 eV of the Fermi level the density of states, per eV and atom and averaged over about 0.1 eV, is highest (0.84) at −1.15 eV. It stays above half of that from −2.38 to −0.43 eV, which reaches beyond those 1.5 eV. Within 1.5 eV of the Fermi level it is lowest (0.12) at −0.05 eV."]}, "run_times": {"this_property": ["Our DFT code, r²SCAN single point with density of states (8 atoms, 7×7×7 k-mesh, 13×13×13 k-mesh for the density of states): 14 s on 16 vCPUs (AMD EPYC)."]}}